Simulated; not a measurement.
{"formula": "SrLaAgTe3", "space_group": "Pnma", "property": "spin–orbit splittings at the band edges", "method": {"name": "r²SCAN with spin–orbit coupling", "program": "dft", "known_error": "In our tests on 11 semiconductors with no atom heavier than tellurium, r²SCAN's split-off energies were typically 5% under the measured ones (in Carrier and Wei, arXiv:cond-mat/0403409), while its gaps are usually too narrow, and its spin splittings have had only one test against measurement (Sakano et al., arXiv:1205.3005)."}, "notes": ["The bands, and so the gap, were made self-consistent with spin–orbit coupling, with no atom moved.", "The crystal has an inversion, which with time reversal keeps every level twofold, so no band's spins are split.", "The remaining notes are on the crystal's structure and ground state.", "r²SCAN+rVV10 puts Cu's and Ag's filled d levels too high, so such a compound's gap is typically 0.6 to 1.1 eV too narrow, and can close.", "With spin–orbit coupling a gap in r²SCAN+rVV10 is usually too narrow, so it needn't be nearer the real one than the gap without."], "caution": "Some of these results are doubtful; see the notes after them.", "structure": {"cell": {"a": 11.794, "b": 4.508, "c": 14.778}, "sites": [["Ag", "4c", 0.2365, 0.25, 0.2249], ["Sr", "4c", 0.2761, 0.25, 0.5066], ["La", "4c", 0.0185, 0.25, 0.7431], ["Te", "4c", 0.0477, 0.25, 0.1086], ["Te", "4c", 0.2647, 0.25, 0.8408], ["Te", "4c", 0.4127, 0.25, 0.0992]], "relaxed_in": "r²SCAN+rVV10", "starting_structure": "a calculated one from the Open Quantum Materials Database"}, "values": {"r²SCAN_gap_without_the_coupling_eV": 1.38, "r²SCAN_gap_with_the_coupling_eV": 1.18, "valence_top_at": "Γ", "conduction_bottom_at": "Γ", "valence_spin_splitting_meV": 0, "valence_spin_splitting_coefficient_α_eV_Å": 0, "conduction_spin_splitting_meV": 0, "conduction_spin_splitting_coefficient_α_eV_Å": 0}, "ground_state": {"method": "r²SCAN+rVV10", "program": "dft", "energy_above_hull_meV_per_atom": 14, "magnetic_order": "none"}, "notes_on_the_results": {"notes": ["Without the coupling, the valence edge at Γ has three levels within 32 meV. With it, the second pair of levels there lies 2.5 meV lower than the first, and the third 265 meV lower. The closest fit to one threefold level has a split-off energy of 263 meV. That doesn't count as a value, since without the coupling another level lies only 227 meV beyond them, and may be among those pairs.", "Without the coupling, the conduction edge isn't a threefold level that lies clear of the other bands, so it gets no split-off energy.", "The remaining notes are on the crystal's structure and ground state.", "The ground state's band edges weren't searched for again with spin–orbit coupling, so its gap with that may be too wide."]}, "run_times": {"this_property": ["r²SCAN single point (24 atoms, 12 k-points): 39 s on 4 vCPUs (Intel Xeon).", "r²SCAN single point (24 atoms, 60 k-points): 37 s on 16 vCPUs (Intel Xeon).", "r²SCAN single point with band energies (24 atoms, 12 k-points, bands at 36 k-points): 59 s on 16 vCPUs (Intel Xeon).", "r²SCAN single point with band energies (24 atoms, 12 k-points, bands at 4 k-points): 47 s on 4 vCPUs (Intel Xeon).", "r²SCAN+SOC single point with band energies (24 atoms, 12 k-points, with a search for the band edges over many further k-points): 94 s on 16 vCPUs (Intel Xeon).", "Together these used 56 vCPU-minutes."]}}